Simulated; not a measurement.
{"formula": "Pt2AlCrO8", "space_group": "Immm", "property": "band gap", "method": {"name": "HSE06, without phonons or spin–orbit coupling", "program": "dft", "known_error": "In our tests HSE06 and r²SCAN disagreed on which magnets are half-metals, as on Co₂MnSi and Co₂FeSi, and we have no test of one spin's gap against measurement."}, "notes": ["HSE06 exaggerates a metal's splitting of the spins, and can make a half-metal of one that really has no such gap, or no moments.", "The calculation keeps the crystal's symmetry, so it could miss a gap that needs orbitals or charges to order, or atoms to pair.", "Spin–orbit coupling, which is left out, can open a gap in a partly filled 4d or 5d shell.", "The remaining notes are on the crystal's structure and ground state.", "Without a U, r²SCAN can turn an insulating oxide or halide with moments into a metal.", "r²SCAN can give a metal moments that are too large, or that the real one lacks, and can choose the wrong order."], "caution": "The crystal's structure or ground state is in some doubt; see the notes after the results.", "values": {"band_gap_eV": 0.0, "gap_of_one_spin_eV": 2.6}, "structure": {"cell": {"a": 6.036, "b": 6.28, "c": 6.328}, "sites": [["Pt", "4e", 0.2486, 0, 0], ["Al", "2c", 0.5, 0.5, 0], ["Cr", "2d", 0.5, 0, 0.5], ["O", "4i", 0, 0, 0.2017], ["O", "4j", 0.5, 0, 0.2013], ["O", "8n", 0.2505, 0.3131, 0]], "relaxed_in": "r²SCAN", "starting_structure": "a calculated one, made by putting other elements into a structure from the Materials Project or the Crystallography Open Database and relaxing it with the learned potential PET-OMat"}, "ground_state": {"method": "r²SCAN", "program": "dft", "energy_above_hull_meV_per_atom": 18, "band_gap_eV": 0.0, "band_gap_with_spin_orbit_eV": 0.0, "magnetic_order": "ferromagnetic", "kind_of_order_is_decided_in_this_method": false}, "notes_on_the_results": {"notes": ["It is a half-metal in HSE06: the minority spin has a gap of 2.60 eV, with the Fermi level about 0.1 eV above the gap's lower edge.", "In r²SCAN it isn't a half-metal.", "The remaining notes are on the crystal's structure and ground state.", "The magnetic order is undecided, since the lowest states are too close to rank with confidence."]}, "run_times": {"this_property": ["HSE06 single point with band energies, 2 runs (12 atoms, 108 k-points, bands at 6 k-points, spin-polarised): 1.8 to 2.1 min each on 16 vCPUs (AMD EPYC).", "PBEsol+U single point, 6 runs (12 atoms, 3×3×3 k-mesh, spin-polarised): 7 to 8 s each on 4 vCPUs (AMD EPYC), summing to 45 s.", "PBEsol+U search for the lowest filling of the orbitals (12 atoms, 3×3×3 k-mesh, spin-polarised, light settings): 17 s on 4 vCPUs (AMD EPYC).", "Together these used 66 vCPU-minutes."]}}